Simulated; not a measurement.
{"step": "Hf(HCl)Cp2(NH)Cl* → HfCp2(NH)Cl* + HCl*", "abbreviations": {"Cp": "cyclopentadienyl, C5H5"}, "face": "HfN(100)", "about": "Part of a network of reactions for the thermal atomic layer deposition of HfN on itself. The slab was cut from the crystal at rev-vdW-DF2's lattice (a = 4.529 Å), and is 6.9 Å thick, with its lowest 50% of atoms held and Hf and N outermost. In rev-vdW-DF2 it had the lowest surface energy of 6 endings with the film's own formula, of 6 low-index faces that aren't polar, each in its smallest cell. In rev-vdW-DF2's tests of this slab with Cl, CO and an adatom, a finer k-mesh than the energies' moved an energy of adsorption by up to 0.02 eV (1.1%), a wider cell (where the site was the same) by 0.01 eV (0.6%), and more held layers by 0.07 eV (3.0%), where the percentages are of those energies' mean size. Its low work function can bring the program's warning of density in the vacuum, but 7.5 Å more vacuum moved the energies of NH₃, NH₂ and Br by at most 0.001 eV (0.1% of their binding). Vibrations are taken on a rigid slab, so by the reduced mass the stretch of a bond to one of its N, other than H's, can be a quarter or more too low.", "method": "Plane-wave PAW DFT in our DFT code. rev-vdW-DF2 made the structures and vibrations, from starts that learned potentials proposed, and r²SCAN+rVV10, optB88-vdW and RPBE are single points on those structures. optB88-vdW is close kin to rev-vdW-DF2, so their agreement shows little, and RPBE has no dispersion, so it binds large fragments too weakly. A star marks what is adsorbed. Each fragment is alone in its cell on a clean face, where a film that grows is crowded and rough. Energies are electronic, with no zero-point energy unless they say so. The slab is Hf60N60, with its lowest 60 atoms held, in a cell of 1.54 nm² by 27.5 Å, with a dipole correction. Its k-mesh is 2×2 shifted for structures and 3×3 shifted for energies, which are extrapolated from a Gaussian smearing of 0.2 eV. Each energy had a search for lower electronic states. rev-vdW-DF2's also tested for a magnet, and the other methods have spin only where it found one. Wavenumbers are with the slab held still, so by the reduced mass the stretch of a bond to one of its atoms is too low, by up to about half where that atom is much the lighter. Reactants and products are each at their lowest found, and apart, from runs that aren't among those timed here. Atoms count as bonded within 1.22 times the sum of their covalent radii plus 0.1 Å, and hollows of different stacking aren't told apart.", "search": "The learned potential PET-MAD began 18 scans and 40 guesses with the bonds half made, and refined the lowest, which it also tried at 24 other places. Another learned potential climbed from 32 copies of the lowest tops. A second search began from a low pose of Hf(HCl)Cp2(NH)Cl* that DFT had relaxed, and DFT also tried pulling that apart. DFT tried 4 of the lowest paths, and a lower one may exist. Moves between sites and conformers are taken to be faster than the step. One calculator jumped between all these structures, which is the likely cause of any warning on its trajectory's energy.", "known_errors": ["Against 15 barriers of small molecules on Ru, Rh, Ir and NiAl, derived from measurements (three are those of functionals that match molecular beams, one of them RPBE), the mean absolute error was 0.41 eV (46% of the mean size) in rev-vdW-DF2, 0.50 (55%) in r²SCAN+rVV10, 0.35 (39%) in optB88-vdW and 0.16 (18%) in RPBE. On average rev-vdW-DF2 put the 7 from the gas 0.56 eV (77%) too low, the 5 splittings on the surface 0.29 eV (31%) too low and the 3 recombinations 0.28 eV (22%) too high. In rev-vdW-DF2, 29 differences between them of over 0.2 eV (0.87 on average) were 58% off, and 86% had the right sign. So rev-vdW-DF2 missed our pass mark (0.2 eV and 25%, with differences under 50% off and 85% right in sign). RPBE met it. Trends between faces are barely tested. No measured case had a halogen, a precursor or a large ligand, or was on Mo or a silicide.", "In all 26 whole reactions that were checked against tabulated enthalpies (of metal halides, carbonyls and RuO₄), all four methods put the way from the gaseous precursor to the film too far uphill, by a mean 1.6 to 1.9 eV a molecule (47% to 57% of the mean size). Their spread doesn't show this error, and how it's shared among the steps is unknown.", "A random 162 steps were searched again on PET-MAD alone, about three times as hard and from another seed. In rev-vdW-DF2 its top was over 0.1 eV lower (about 14% of a typical barrier) in 24, and that much higher in 11. Only 10 of the lower ones were converged saddles that lead to the products, and those were at most 0.5 eV lower.", "As a test of the program alone, VASP made r²SCAN+rVV10 single points on the same structures for 1099 steps of smaller fragments without spin. Its barriers differed from our DFT code's by a mean 0.004 eV (0.6% of their mean size), and by at most 0.03."], "outcome": "The top is a saddle that was converged on DFT's forces, with a negative curvature along its mode. DFT relaxations from its two sides gave the structures before and after it. Those could stop at 0.05 eV/Å, so either may be a shelf and no true minimum.", "top_above_the_reactants_eV": {"rev-vdW-DF2": 1.71, "r²SCAN+rVV10": 2.07, "optB88-vdW": 1.76, "RPBE": 0.61, "range": "1.46 eV, 95% of their mean size (0.36 eV without RPBE)"}, "rates": {"about": "By transition-state theory, at kT/h over the highest in free energy of the top and the two sides, with no tunnelling, diffusion or count of equivalent paths. Where two fragments meet, a constant is per site, and is to be multiplied by both coverages. The adsorbate's atoms vibrate harmonically on a rigid slab, with imaginary modes and those under 50 cm⁻¹ raised to that, which understates the entropy of what is loosely bound.", "°C": [200, 300, 400], "forward": {"rev-vdW-DF2_zero_point_change_to_the_top_eV": 0.12, "rev-vdW-DF2_prefactor_over_the_top_at_300_°C_per_s": "7.1e+13", "log10_rate_constant_per_s": {"rev-vdW-DF2": [-5.7, -2.3, 0.1], "r²SCAN+rVV10": [-9.4, -5.4, -2.5], "optB88-vdW": [-6.2, -2.7, -0.2], "RPBE": [6.1, 7.4, 8.4], "range": [15.5, 12.8, 10.9], "range_without_RPBE": [3.7, 3.1, 2.6]}}}, "in_rev-vdW-DF2": {"apart": {"Hf(HCl)Cp2(NH)Cl*": "Hf to 4 Hf and 1 N; C to 1 Hf (×5); Cl to 1 Hf; N to 1 Hf", "HfCp2(NH)Cl*": "Hf to 4 Hf and 1 N; C to 1 Hf (×2); Cl to 1 Hf; N to 1 Hf"}, "along_the_path": {"before": {"eV_against_the_top_on_the_structures_mesh": 0.0, "parting_Hf1–Cl22_Å": 3.0, "bonded": "C to 1 Hf; N to 1 Hf"}, "top": {"eV_against_the_top_on_the_structures_mesh": 0.0, "parting_Hf1–Cl22_Å": 3.36, "bonded": "C to 1 Hf; N to 1 Hf"}, "after": {"eV_against_the_top_on_the_structures_mesh": -0.03, "parting_Hf1–Cl22_Å": 4.35, "bonded": "C to 1 Hf; N to 1 Hf"}}, "at_the_top": {"bonds_to_the_slab_Å": {"C4–Hf(s)": [2.62], "N25–Hf(s)": [2.14]}, "own_bonds_Å": {"C2–C4": 1.42, "Hf1–C6": 2.38, "C4–C6": 1.46, "C6–C8": 1.43, "C2–C10": 1.42, "C8–C10": 1.41, "Hf1–C12": 2.47, "Hf1–C14": 2.49, "C12–C14": 1.42, "Hf1–C16": 2.54, "C14–C16": 1.42, "Hf1–C18": 2.56, "C16–C18": 1.43, "Hf1–C20": 2.53, "C12–C20": 1.42, "C18–C20": 1.41, "Cl22–H23": 1.32, "Hf1–Cl24": 2.38, "Hf1–N25": 1.99}, "bader_charge_e": -0.95, "bader_charges_e": {"Hf1": 2.16, "C2": -0.08, "C4": -0.26, "C6": -0.34, "C8": -0.13, "C10": -0.09, "C12": -0.17, "C14": -0.15, "C16": -0.18, "C18": -0.14, "C20": -0.13, "Cl22": -0.36, "Cl24": -0.65, "N25": -1.43}, "work_function_eV": {"clean": 2.87, "with_it": 3.28}, "d_band_centre_of_the_bonded_atoms_when_clean_eV": 1.44, "largest_move_of_a_slab_atom_Å": 0.27, "wavenumbers_cm-1": "24i 25 29 35 52 56 68 72 83 84 99 111 126 150 165 211 223 234 254 271 285 296 305 327 344 521 549 589 598 600 657 664 722 738 750 770 777 790 795 820 828 833 840 861 866 880 958 996 1001 1011 1038 1042 1053 1054 1085 1119 1214 1246 1299 1336 1350 1360 1396 1413 1416 1430 2434 2787 3022 3031 3084 3095 3108 3115 3137 3144 3155 3288", "structure_Å": "Hf1 0.00 0.00 3.84; C2 -3.60 -1.52 2.86; H3 -4.03 -2.51 3.01; C4 -2.25 -1.28 2.51; H5 -1.45 -2.03 2.48; C6 -2.04 0.17 2.62; H7 -1.28 0.71 2.00; C8 -3.32 0.75 2.88; H9 -3.51 1.82 3.00; C10 -4.25 -0.29 3.07; H11 -5.30 -0.16 3.33; C12 1.63 1.54 4.87; H13 2.50 1.07 5.32; C14 1.51 1.96 3.52; H15 2.26 1.84 2.75; C16 0.20 2.48 3.35; H17 -0.22 2.93 2.44; C18 -0.48 2.40 4.59; H19 -1.51 2.71 4.78; C20 0.40 1.83 5.54; H21 0.17 1.60 6.58; Cl22 -2.55 -0.17 6.02; H23 -3.34 -0.11 4.96; Cl24 0.53 -1.70 5.42; N25 0.91 -0.81 2.26; H26 1.42 -1.65 2.61; Hf(s) -2.11 -1.64 -0.08; Hf(s) 1.03 -0.84 0.13"}}, "notes": ["HCl* has no energy, as it relaxed to Cl* + H*.", "Whatever has over nine atoms other than H is in a wider cell than the rest. Each energy is taken against its own cell's clean slab."], "doubts": ["Some of these results are doubtful; see the notes after them."], "notes_on_the_results": {"doubts": ["Hf(HCl)Cp2(NH)Cl* has a ring that lies on the slab, and holds its Hf by only one carbon, so it's well on the way to splitting."]}, "run_times": ["a search for a fragment's poses with the learned potential PET-MAD (146 atoms): 2,023 s on 16 vCPUs (AMD EPYC).", "a search for a step's saddles with the learned potential PET-MAD, 2 runs (146 atoms): 2,841 to 4,950 s each on 16 vCPUs (AMD EPYC, Intel Xeon).", "rev-vdW-DF2 search for a saddle and its ends in our DFT code, with the learned potential PET-MAD choosing the steps, 4 runs (146 atoms): 1,280 to 6,724 s each on 16 vCPUs (AMD EPYC, Intel Xeon).", "rev-vdW-DF2 relaxation of a slab in our DFT code (120 atoms): 125 s on 16 vCPUs (AMD EPYC).", "a run of our DFT code that needed more memory, 2 runs (120 to 146 atoms): 345 to 368 s each on 16 vCPUs (AMD EPYC).", "rev-vdW-DF2 single point on a slab in our DFT code, with a search for lower electronic states, 2 runs (120 to 146 atoms): 798 to 1,102 s each on 32 vCPUs (Intel Xeon).", "r²SCAN+rVV10 single point on a slab in our DFT code, with a search for lower electronic states, 2 runs (120 to 146 atoms): 578 to 994 s each on 16 vCPUs (AMD EPYC, Intel Xeon).", "optB88-vdW single point on a slab in our DFT code, with a search for lower electronic states, 2 runs (120 to 146 atoms): 212 to 323 s each on 16 vCPUs (AMD EPYC, Intel Xeon).", "RPBE single point on a slab in our DFT code, with a search for lower electronic states, 2 runs (120 to 146 atoms): 201 to 226 s each on 16 vCPUs (Intel Xeon).", "rev-vdW-DF2 single point on a slab in our DFT code, with a search for lower electronic states (120 atoms): 122 s on 16 vCPUs (AMD EPYC).", "searches for saddles and their ends with a learned potential, and not DFT (146 atoms): 37 s on one shared H100.", "rev-vdW-DF2 force constants of an adsorbate by finite differences in our DFT code, 5 runs (146 atoms): 1,358 to 5,957 s each on 16 vCPUs (AMD EPYC, Intel Xeon)."]}